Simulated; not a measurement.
{"formula": "Ca4HfTa3N8", "space_group": "R-3m", "property": "Bader charges", "method": {"name": "r²SCAN, with Bader's analysis of the density", "program": "our DFT code", "known_error": "In our tests on over 100 crystals, our DFT code's and VASP's mean charges of an element differed by 0.01 e in the median, and by about 0.3 e at most, in perchlorates, where our DFT code's match a calculation with all the electrons."}, "notes": ["A Bader charge is not an oxidation state: in a salt it's usually smaller, and in an alloy it also counts how the atoms share the space.", "Our own script averages the atoms' charges, and gives any maximum of the density on a bond between two like atoms of a non-metal or metalloid to those atoms.", "Electrons between the atoms, as in an electride, count as an atom's unless the density has a maximum there.", "The values leave out spin–orbit coupling."], "structure": {"cell": {"a": 6.381, "c": 16.646}, "sites": [["Ca", "3a", 0, 0, 0], ["Ca", "9e", 0.5, 0, 0], ["Hf", "3b", 0, 0, 0.5], ["Ta", "9d", 0.5, 0, 0.5], ["N", "6c", 0, 0, 0.2375], ["N", "18h", 0.1635, 0.8365, 0.0961]], "relaxed_in": "r²SCAN", "starting_structure": "a calculated one from the Alexandria database"}, "values": {"mean_charges_e": {"Ca": 1.38, "Hf": 2.28, "Ta": 2.34, "N": -1.85}, "mean_basin_volumes_Å3": {"Ca": 11.2, "Hf": 10.7, "Ta": 10.8, "N": 13.4}}, "ground_state": {"method": "r²SCAN", "program": "our DFT code", "energy_above_hull_meV_per_atom": 10, "magnetic_order": "none"}, "run_times": {"this_property": ["Our DFT code, r²SCAN single point with Bader charges (16 atoms, 11×11×11 k-mesh): 18 s on 16 vCPUs (AMD EPYC)."]}}